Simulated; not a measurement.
{"title": "Selective deposition: binding and first reactions of Ge₂H₆ [digermane] on amorphous Si₃N₄ with 4.3 NH₂ and 4.3 NH per nm²", "notation": "A star marks what is bound to the surface. GeH₃ is germyl.", "series": [{"series": "Selective deposition: Ge₂H₆ [digermane] on each surface", "what_changes": "the surface"}, {"series": "Selective deposition: each precursor on amorphous Si₃N₄ with 4.3 NH₂ and 4.3 NH per nm²", "what_changes": "the precursor"}], "method": {"slab": "The slab was cut from a glass that learned NEP potentials quenched from the melt, and that r²SCAN+rVV10 relaxed to zero stress. Its lower part is held, and the cut bonds there are capped with H. The learned PET-MAD-S 1.6 annealed both the glass and the slab's top, and r²SCAN+rVV10 then chose among several forms. For this record DFT relaxed all but the 39 held atoms of the slab's 105 (Si₃₁N₄₆H₂₈), in a periodic cell of 10.73 by 10.87 Å at 87° (1.16 nm²) that is 27.5 Å high.", "dft": "Plane-wave PAW DFT, with a cutoff of 510 eV (around which the plane waves fade out), the Γ point alone, Gaussian smearing of 0.01 eV and a dipole correction. Each gas is one molecule in a box, at the same cutoff. Structures were converged on r²SCAN+rVV10's own forces, to 0.03 eV/Å unless a doubt says otherwise, by our optimiser, in which a learned potential only chooses the next point. Each energy is then a single point with a search for lower electronic states, magnetic ones included. The values in HSE06-D3(BJ), optB88-vdW, rev-vdW-DF2 and ωB97M-V are such single points on r²SCAN+rVV10's structures, and not those methods' own minima or saddles.", "search_for_poses": "Poses of the whole molecule were proposed by the learned potential PET-MAD-S 1.6.0 and another learned potential, from 240 starts and by brief heating. DFT relaxed 6 of the lowest. The bound state is the lowest that stayed whole, of those and of the reactions' own starts, and a lower one may exist.", "search_for_reactions": "The sorts of reaction were chosen by rule, from the molecule's groups and the face's sites. Each was searched with the potential PET-MAD (PET-MAD-S 1.6, learned from r²SCAN without spin), with D3(BJ) added, from many docked starts at a few sites of each kind and from the lowest poses, by climbing from half-made bonds and by driving them. A second search with a learned potential proposed further paths. DFT followed the likeliest paths of the likeliest sorts, going by their tops and by how firmly their products are held. A product is its own path's, and a lower one may lie at another site. A saddle has a negative curvature in DFT, and was followed down on both sides. No barrier was searched for between the gas, the bound state and a path's own start. A lower path, or another reaction altogether, may exist.", "warnings": "The optimiser's points go through the program's interface for dynamics, which can warn of a trajectory's energy whenever the search jumps to an unrelated structure. A real change of electronic state at a given structure shows against its single point, and is then listed as a doubt.", "states": "All of these are r²SCAN+rVV10's, unless a key names another method. An atom's number is its place in the cell, and a bonded neighbour is any atom within about 1.3 times the sum of the covalent radii, which at a saddle can be a mere contact. Energies count from the surface before the step, with any arriving gas far away. An imaginary wavenumber is from DFT's curvature along a direction that the optimiser's model gave, so its size is a lower limit. Bader's charges are left out where their basins were doubtful, and on a slab with covalent bonds between like atoms, where their signs can mislead. Löwdin's are on another scale, and are too positive by the electrons that their orbitals miss, as their mean shows. A slab's gap and edges are those of the whole thin slab at its k-points, surface states and underside included, so they aren't the material's own. Where a molecule has no bound empty level, its LUMO is a state of its box. The dipole is the whole cell's, and is positive where its positive end is on top. Lists of vibrations hold the other atoms still, and so can give a smaller imaginary one. Positions are those of the molecule and the atoms that hold it, with the vacuum along +z."}, "known_errors": ["This method's transition states missed our check against measurements: r²SCAN+rVV10 put 18 of 19, mostly of small molecules on silicon and metals, lower against the gas than experiments do, and was off by 0.38 eV on average (76% of their mean size, or 3.7 decades in a rate at 250 °C), and rev-vdW-DF2 by 0.30 eV (59%). A second check judged r²SCAN+rVV10's mean errors by pass marks that we fixed beforehand. Its measurements are mostly of small molecules, and its desorptions mostly of weakly bound ones, near 200 K. The 55 free-energy barriers to desorption from metals were 22% off, mostly too high, which passes, but is no better than guessing one value for all (rev-vdW-DF2 was 30% off, mostly too low, and misses). Without Au and Ag r²SCAN+rVV10's error is 32%, which would miss. The 31 on bare oxides and graphite were 18% off, which passes (rev-vdW-DF2 was 29% off, and misses). The 20 prefactors of desorption were 1.5 decades off, mostly too high, which only just passes, but is no better than guessing one value for all. The 16 free-energy barriers to a first reaction on metals were 26% off, mostly too low, which misses (rev-vdW-DF2 was 26% off, mostly too low, and misses). The 14 free-energy barriers to a layer's decomposition on metals were 51% off, mostly too high, which misses, and is no better than guessing one value for all (rev-vdW-DF2 was 50% off, and misses). The worst was four times too high, in a perfect layer that left its fragments no free site, and 3 more layers gave no value. The 10 chances that a precursor reacts at a collision were 4.2 decades off, too high in 8, which misses, and is no better than guessing one value for all (rev-vdW-DF2 was 4.0 decades off, too high in 8, and misses). About half of those references are our estimates from the dose that saturates a face, whereas the calculation is for its best site. The 12 chances that H₂ or CH₄ reacts at a collision with a metal were 1.6 decades off, too high in 12, which passes (rev-vdW-DF2 was 1.0 decades off, too high in 10, and passes). The 43 full layers' densities were 27% off, which misses. On metals the outcome was right for 42 of 43 molecules that react on heating, and 18 of 27 that leave whole, which misses. Another 5 of its slowest cases hadn't ended. No rate was checked for a precursor of Mo, Ru or Hf, on a native oxide, or for any precursor on a layer.", "In r²SCAN+rVV10, 39 bound states moved by 0.02 eV on average (1% of the binding), and by 0.2 eV at most. The tops of 34 fastest reactions moved by 0.11 eV (11% of the barrier): four were lower by 0.1 to 0.5 eV, and three were higher, the worst by 0.8 and 1.2 eV. Once a slower reaction's top fell by 0.5 eV, which made it the fastest. Both searches share their potentials and their rules for sites, so they can miss the same path.", "Outside the rates, energies are electronic ones, extrapolated to no smearing, with no zero-point, thermal or entropy terms and no spin–orbit coupling. They hold for this slab and coverage, and the slab's size wasn't varied for this case.", "The face is one ideal slab, without steps, defects or impurities other than any that its description names, and it carries one such molecule in each cell.", "These are calculated steps on ideal slabs, and no forecast of whether or where a film grows, even where the methods agree. A rule that we built on such steps called 22 of 50 published cases of selective deposition rightly (44%), where always saying “no selectivity” gets 25.", "The Si₃N₄ slab isn't in its lowest form. The values here count from the slab as it was prepared, unless they say otherwise."], "doubts": ["This is one patch of 1.2 nm² of one glass, whose sites differ from each other and from other patches'. Its top has tetrahedra that share an edge, which may be unusually reactive."], "binding": {"value": {"quantity": "adsorption energy, which is negative where it binds. With its sign turned it's the barrier to desorption, if none lies in the way of adsorption", "eV": {"r²SCAN+rVV10": -0.5, "HSE06-D3(BJ)": -0.66, "optB88-vdW": -0.56, "rev-vdW-DF2": -0.42, "ωB97M-V": -0.57}, "agreement": "The slab's 5 methods with dispersion agree on the sign, and span 0.24 eV, or 48% of r²SCAN+rVV10's value."}, "relaxed_poses_above_the_lowest_in_r²SCAN+rVV10_eV": "0.00, 0.02, 0.04, 0.04, 0.05, 0.07. These are the relaxations' own energies, before any search for a lower magnetic state.", "held_by": "no bond or hydrogen bond, going by distances", "shortest_distances_Å": {"its Ge to the face's N": 3.33}, "states": {"the surface alone": {"bonded_neighbours_Å": {"H86": "N54 1.01", "N97": "H98 1.01, H99 1.01, Si63 1.72"}, "bader_charges_e": {"H86": 0.43, "N97": -1.57}, "gap_eV": {"r²SCAN+rVV10": 3.77, "HSE06-D3(BJ)": 4.4}, "band_edges_from_the_vacuum_eV": {"r²SCAN+rVV10": {"highest_filled": -4.53, "lowest_empty": -0.76}, "HSE06-D3(BJ)": {"highest_filled": -5.15, "lowest_empty": -0.75}}, "dipole_e_Å": 0.48}, "the free molecule": {"bonded_neighbours_Å": {"Ge106": "H107 1.52, H108 1.52, H109 1.52, Ge110 2.40", "H108": "Ge106 1.52"}, "bader_charges_e": {"Ge106": 0.97, "H108": -0.32}, "homo_lumo_gap_eV": {"r²SCAN+rVV10": 6.99, "HSE06-D3(BJ)": 7.17}}, "the bound molecule": {"bonded_neighbours_Å": {"H86": "N54 1.01", "N97": "H98 1.01, H99 1.01, Si63 1.73", "Ge106": "H108 1.51, H109 1.53, H107 1.54, Ge110 2.40", "H108": "Ge106 1.51"}, "bader_charges_e": {"H86": 0.42, "N97": -1.56, "Ge106": 1.01, "H108": -0.3, "sum over the atoms from the gas": 0.0}, "gap_eV": {"r²SCAN+rVV10": 3.9, "HSE06-D3(BJ)": 4.61}, "dipole_e_Å": 0.24}}, "vibrations": {"method": "r²SCAN+rVV10, harmonic, with imaginary wavenumbers written as negative", "moving_atoms": "H6Ge2", "zero_point_energy_less_the_reactants_eV": 0.03, "wavenumbers_per_cm": [2208, 2137, 2128, 2117, 2111, 2083, 906, 902, 893, 862, 836, 742, 577, 564, 406, 396, 275, 265, 171, 63, 53, 42, 38, 23]}, "positions_Å": "N54 4.65 3.77 11.60; Si63 1.46 4.26 12.40; H86 5.05 4.04 12.49; N97 1.54 4.98 13.96; H98 1.12 5.90 14.07; H99 1.28 4.38 14.74; Ge106 4.49 5.37 15.46; H107 5.91 5.30 16.06; H108 4.60 5.42 13.95; H109 3.78 4.09 15.90; Ge110 3.39 7.32 16.30; H111 1.87 7.11 16.33; H112 3.70 8.54 15.44; H113 3.83 7.61 17.74"}, "reactions": [{"sort": "exchange of its GeH₃ with the face's N–H", "equation": "N–H* + Ge₂H₆ → N–GeH₃* + GeH₄", "reacting_bonds": {"where_the_path's_search_began": "at an NH bonded to two Si, with that group's own hydrogen", "bonds_to_form": ["H90–Ge110", "Ge106–N72"], "bonds_to_break": ["N72–H90", "Ge106–Ge110"]}, "outcome": "Two saddles were found on the path.", "values": [{"quantity": "barrier, from the bound molecule to the highest saddle", "eV": {"r²SCAN+rVV10": 1.52, "HSE06-D3(BJ)": 1.47, "optB88-vdW": 1.4, "rev-vdW-DF2": 1.38, "ωB97M-V": 1.59}, "agreement": "The slab's 5 methods with dispersion span 0.21 eV, or 14% of r²SCAN+rVV10's value."}, {"quantity": "energy of the highest saddle, from the reactants apart", "eV": {"r²SCAN+rVV10": 1.02, "HSE06-D3(BJ)": 0.81, "optB88-vdW": 0.84, "rev-vdW-DF2": 0.96, "ωB97M-V": 1.03}, "agreement": "The slab's 5 methods with dispersion agree on the sign, and span 0.22 eV, or 22% of r²SCAN+rVV10's value."}, {"quantity": "reaction energy with all the products on the surface, from the reactants apart", "eV": {"r²SCAN+rVV10": -0.19, "HSE06-D3(BJ)": -0.37, "optB88-vdW": -0.33, "rev-vdW-DF2": -0.15, "ωB97M-V": -0.34}, "agreement": "The slab's 5 methods with dispersion agree on the sign, and span 0.22 eV, or 116% of r²SCAN+rVV10's value."}, {"quantity": "reaction energy with the by-product in the gas, from the reactants apart", "eV": {"r²SCAN+rVV10": 0.11, "HSE06-D3(BJ)": 0.04, "optB88-vdW": 0.04, "rev-vdW-DF2": 0.11, "ωB97M-V": 0.03}, "agreement": "The slab's 5 methods with dispersion agree on the sign, and span 0.08 eV, or 73% of r²SCAN+rVV10's value."}, {"quantity": "desorption energy of the by-product, which includes the surface's relaxation afterwards, with no barrier searched for", "eV": {"r²SCAN+rVV10": 0.3, "HSE06-D3(BJ)": 0.41, "optB88-vdW": 0.37, "rev-vdW-DF2": 0.26, "ωB97M-V": 0.38}, "agreement": "The slab's 5 methods with dispersion agree on the sign, and span 0.15 eV, or 50% of r²SCAN+rVV10's value."}], "notes": ["Where two minima follow each other on the path, the saddle between them wasn't located. They can differ in conformation or in bonding."], "states": [{"state": "the path's start", "is": "a minimum", "energy_eV": -0.34, "lengths_Å": {"H90–Ge110": 3.28, "Ge106–N72": 3.25, "N72–H90": 1.01, "Ge106–Ge110": 2.4}, "bonded_neighbours_Å": {"N72": "H90 1.01, Si69 1.75, Si59 1.76", "H90": "N72 1.01", "Ge106": "H109 1.52, H108 1.53, H107 1.53, Ge110 2.40", "Ge110": "H113 1.52, H112 1.52, H111 1.53, Ge106 2.40"}, "bader_charges_e": {"N72": -1.96, "H90": 0.38, "Ge106": 0.99, "Ge110": 0.99, "sum over the atoms from the gas": 0.0}, "gap_eV": {"r²SCAN+rVV10": 3.71, "HSE06-D3(BJ)": 4.38}, "dipole_e_Å": 0.35}, {"state": "saddle 1", "is": "a saddle", "energy_eV": 1.02, "lengths_Å": {"H90–Ge110": 2.81, "Ge106–N72": 1.99, "N72–H90": 1.03, "Ge106–Ge110": 2.91}, "angles_deg": {"N72–H90–Ge110": 104, "Ge106–Ge110–H90": 50, "H90–N72–Ge106": 100, "Ge110–Ge106–N72": 80}, "imaginary_wavenumber_per_cm": 81, "bonded_neighbours_Å": {"N72": "H90 1.03, Si69 1.83, Si59 1.84, Ge106 1.99", "H90": "N72 1.03", "Ge106": "H108 1.52, H107 1.53, H109 1.58, N72 1.99, Ge110 2.91", "Ge110": "H111 1.56, H112 1.56, H113 1.59, Ge106 2.91"}, "bader_charges_e": {"N72": -1.88, "H90": 0.43, "Ge106": 1.45, "Ge110": 0.64}, "gap_eV": {"r²SCAN+rVV10": 2.98, "HSE06-D3(BJ)": 3.48}, "dipole_e_Å": -0.32}, {"state": "intermediate 1", "is": "a minimum", "energy_eV": 0.83, "lengths_Å": {"H90–Ge110": 2.87, "Ge106–N72": 1.91, "N72–H90": 1.03, "Ge106–Ge110": 3.91}}, {"state": "intermediate 2", "is": "a minimum", "energy_eV": 0.83, "lengths_Å": {"H90–Ge110": 2.57, "Ge106–N72": 1.91, "N72–H90": 1.05, "Ge106–Ge110": 4.22}}, {"state": "saddle 2", "is": "a saddle", "energy_eV": 0.9, "lengths_Å": {"H90–Ge110": 2.0, "Ge106–N72": 1.89, "N72–H90": 1.23, "Ge106–Ge110": 3.92}, "angles_deg": {"N72–H90–Ge110": 160, "Ge106–Ge110–H90": 30, "H90–N72–Ge106": 99, "Ge110–Ge106–N72": 54}, "imaginary_wavenumber_per_cm": 862, "bonded_neighbours_Å": {"N72": "H90 1.23, Si69 1.82, Si59 1.84, Ge106 1.89", "H90": "N72 1.23", "Ge106": "H107 1.51, H109 1.52, H108 1.53, N72 1.89", "Ge110": "H111 1.56, H112 1.56, H113 1.58"}, "bader_charges_e": {"N72": -1.97, "H90": 0.29, "Ge106": 1.55, "Ge110": 0.68}, "gap_eV": {"r²SCAN+rVV10": 3.19, "HSE06-D3(BJ)": 3.72}, "dipole_e_Å": -0.16}, {"state": "the path's end", "is": "a minimum", "energy_eV": -0.19, "lengths_Å": {"H90–Ge110": 1.52, "Ge106–N72": 1.81, "N72–H90": 3.32, "Ge106–Ge110": 4.11}, "bonded_neighbours_Å": {"N72": "Si69 1.74, Si59 1.76, Ge106 1.81", "H90": "Ge110 1.52", "Ge106": "H107 1.52, H109 1.53, H108 1.54, N72 1.81", "Ge110": "H90 1.52, H111 1.52, H113 1.52, H112 1.53"}, "bader_charges_e": {"N72": -2.14, "H90": -0.31, "Ge106": 1.6, "Ge110": 1.32}, "gap_eV": {"r²SCAN+rVV10": 3.7, "HSE06-D3(BJ)": 4.37}, "dipole_e_Å": 0.34}, {"state": "the surface after the step", "is": "a minimum", "lengths_Å": {"Ge106–N72": 1.81}, "bonded_neighbours_Å": {"N72": "Si69 1.74, Si59 1.75, Ge106 1.81", "Ge106": "H107 1.52, H109 1.53, H108 1.54, N72 1.81"}, "bader_charges_e": {"N72": -2.15, "Ge106": 1.6}, "gap_eV": {"r²SCAN+rVV10": 3.75, "HSE06-D3(BJ)": 4.4}, "band_edges_from_the_vacuum_eV": {"r²SCAN+rVV10": {"highest_filled": -4.7, "lowest_empty": -0.96}, "HSE06-D3(BJ)": {"highest_filled": -5.32, "lowest_empty": -0.92}}, "dipole_e_Å": 0.38}, {"state": "the leaving gas", "is": "a molecule of GeH₄", "lengths_Å": {"H90–Ge110": 1.52}, "bonded_neighbours_Å": {"H90": "Ge110 1.52", "Ge110": "H111 1.52, H90 1.52, H113 1.52, H112 1.52"}, "bader_charges_e": {"H90": -0.33, "Ge110": 1.32}, "homo_lumo_gap_eV": {"r²SCAN+rVV10": 8.5, "HSE06-D3(BJ)": 8.66}}], "vibrations_at_its_top": {"method": "r²SCAN+rVV10, harmonic, with imaginary wavenumbers written as negative", "moving_atoms": "H7Ge2N", "zero_point_energy_less_the_reactants_eV": -0.02, "wavenumbers_per_cm": [3328, 2141, 2058, 1980, 1944, 1854, 1818, 1161, 1025, 985, 903, 890, 882, 812, 776, 715, 627, 559, 493, 460, 279, 265, 228, 151, 136, 92, 70, 46, 39, -80]}, "positions_Å": {"saddle 1": "Si59 -0.12 8.57 12.37; Si69 2.19 9.35 12.80; N72 0.94 8.54 13.87; H90 1.24 7.57 14.06; Ge106 0.84 9.24 15.74; H107 1.73 10.28 16.42; H108 0.22 8.17 16.64; H109 -0.38 10.16 15.33; Ge110 3.39 7.83 15.84; H111 3.58 7.21 17.26; H112 4.60 8.82 15.81; H113 4.01 6.67 14.96", "the surface after the step": "Si59 -0.09 8.58 12.40; Si69 2.14 9.36 12.83; N72 0.86 8.77 13.85; Ge106 0.48 8.77 15.62; H107 1.65 9.38 16.39; H108 0.25 7.33 16.12; H109 -0.81 9.56 15.88"}}, {"sort": "loss of a proton from its Ge–H to the face's N", "equation": "Ge₂H₆ → Ge₂H₅* + H*, with the H going to the face's N, opening one of the face's Si–N bonds", "reacting_bonds": {"where_the_path's_search_began": "with the molecule's H brought to an NH bonded to two Si, and its Ge to a Si atom bonded to four N and one Si, across the bond between those", "bonds_to_form": ["H108–N72", "Ge106–Si69"], "bonds_to_break": ["Ge106–H108", "N72–Si69"]}, "outcome": "Three saddles were found on the path.", "clusters": "A value “on a cluster” is the slab's in ωB97M-V, plus the named method's less ωB97M-V's on H16Ge2N6Si3, which is cut from each structure around the reacting atoms, with H on its 9 cut bonds. A gas is its own cluster. Those runs are the DFT code's, all-electron and scalar-relativistic, with the functionals in x2c-TZVPPall with added diffuse functions, and with no counterpoise correction. CCSD(T) is on restricted Hartree–Fock orbitals, with a frozen core and frozen natural orbitals, in x2c-TZVPPall, and MP2 adds the step to x2c-QZVPPall with diffuse functions, without extrapolating. Whatever the cluster leaves out, such as most of a molecule's binding by dispersion, stays the hybrid's. As a test of the cut, the change from r²SCAN+rVV10 to ωB97M-V in the barrier differs by 0.00 eV between cluster and slab, or 1% of that value.", "values": [{"quantity": "barrier, from the bound molecule to the highest saddle", "eV": {"r²SCAN+rVV10": 0.85, "HSE06-D3(BJ)": 0.82, "optB88-vdW": 0.77, "rev-vdW-DF2": 0.72, "ωB97M-V": 1.08}, "agreement": "The slab's 5 methods with dispersion span 0.36 eV, or 42% of r²SCAN+rVV10's value."}, {"quantity": "energy of the highest saddle, from the reactants apart", "eV": {"r²SCAN+rVV10": 0.35, "CCSD(T) on a cluster": 0.55, "HSE06-D3(BJ)": 0.16, "optB88-vdW": 0.21, "rev-vdW-DF2": 0.3, "ωB97M-V": 0.51}, "agreement": "The slab's 5 methods with dispersion agree on the sign, and span 0.35 eV, or 100% of r²SCAN+rVV10's value."}, {"quantity": "reaction energy with all the products on the surface, from the reactants apart", "eV": {"r²SCAN+rVV10": -0.07, "CCSD(T) on a cluster": 0.0, "HSE06-D3(BJ)": -0.26, "optB88-vdW": -0.22, "rev-vdW-DF2": -0.08, "ωB97M-V": -0.01}, "agreement": "The slab's 5 methods with dispersion agree on the sign, and span 0.25 eV, about a value near zero."}], "notes": ["Where two minima follow each other on the path, the saddle between them wasn't located. They can differ in conformation or in bonding."], "states": [{"state": "saddle 1", "is": "a saddle", "energy_eV": 0.35, "lengths_Å": {"H108–N72": 1.32, "Ge106–Si69": 3.99, "Ge106–H108": 1.86, "N72–Si69": 1.82}, "angles_deg": {"Ge106–H108–N72": 162, "Si69–N72–H108": 110, "H108–Ge106–Si69": 31, "N72–Si69–Ge106": 50}, "imaginary_wavenumber_per_cm": 995, "bonded_neighbours_Å": {"Si69": "N70 1.72, N50 1.72, N57 1.75, N72 1.82, Si59 2.45", "N72": "H90 1.02, H108 1.32, Si69 1.82, Si59 1.82", "Ge106": "H107 1.55, H109 1.55, H108 1.86, Ge110 2.43", "H108": "N72 1.32, Ge106 1.86"}, "loewdin_charges_e": {"Si69": 1.51, "N72": -0.83, "Ge106": -0.11, "H108": 0.16, "mean of all atoms": 0.05}, "gap_eV": {"r²SCAN+rVV10": 3.51, "HSE06-D3(BJ)": 4.09}, "dipole_e_Å": -0.31}, {"state": "the path's end", "is": "a minimum", "energy_eV": -0.07, "lengths_Å": {"H108–N72": 1.02, "Ge106–Si69": 2.4, "Ge106–H108": 3.22, "N72–Si69": 3.04}, "bonded_neighbours_Å": {"Si69": "N50 1.73, N70 1.77, N57 1.79, Ge106 2.40", "N72": "H90 1.01, H108 1.02, Si59 1.71", "Ge106": "H107 1.54, H109 1.54, Si69 2.40, Ge110 2.43", "H108": "N72 1.02"}, "loewdin_charges_e": {"Si69": 1.25, "N72": -0.88, "Ge106": 0.09, "H108": 0.32, "mean of all atoms": 0.05}, "gap_eV": {"r²SCAN+rVV10": 3.86, "HSE06-D3(BJ)": 4.5}, "dipole_e_Å": 0.21}]}, {"sort": "exchange of its H with the face's N–H", "equation": "N–H* + Ge₂H₆ → N–GeH₂(GeH₃)* + H₂", "reacting_bonds": {"where_the_path's_search_began": "at an NH₂ bonded to one Si, with that group's own hydrogen", "bonds_to_form": ["H95–H109", "Ge106–N94"], "bonds_to_break": ["N94–H95", "Ge106–H109"]}, "outcome": "One saddle was found on the path.", "values": [{"quantity": "barrier, from the bound molecule to the highest saddle", "eV": {"r²SCAN+rVV10": 1.93, "HSE06-D3(BJ)": 1.9, "optB88-vdW": 1.85, "rev-vdW-DF2": 1.78, "ωB97M-V": 2.05}, "agreement": "The slab's 5 methods with dispersion span 0.27 eV, or 14% of r²SCAN+rVV10's value."}, {"quantity": "energy of the highest saddle, from the reactants apart", "eV": {"r²SCAN+rVV10": 1.43, "HSE06-D3(BJ)": 1.24, "optB88-vdW": 1.29, "rev-vdW-DF2": 1.36, "ωB97M-V": 1.48}, "agreement": "The slab's 5 methods with dispersion agree on the sign, and span 0.24 eV, or 17% of r²SCAN+rVV10's value."}, {"quantity": "reaction energy with all the products on the surface, from the reactants apart", "eV": {"r²SCAN+rVV10": -0.15, "HSE06-D3(BJ)": -0.28, "optB88-vdW": -0.33, "rev-vdW-DF2": -0.18, "ωB97M-V": -0.2}, "agreement": "The slab's 5 methods with dispersion agree on the sign, and span 0.18 eV, or 120% of r²SCAN+rVV10's value."}, {"quantity": "reaction energy with the by-product in the gas, from the reactants apart", "eV": {"r²SCAN+rVV10": -0.04, "HSE06-D3(BJ)": -0.14, "optB88-vdW": -0.19, "rev-vdW-DF2": -0.07, "ωB97M-V": -0.06}, "agreement": "The slab's 5 methods with dispersion agree on the sign, and span 0.15 eV, about a value near zero."}, {"quantity": "desorption energy of the by-product, which includes the surface's relaxation afterwards, with no barrier searched for", "eV": {"r²SCAN+rVV10": 0.11, "HSE06-D3(BJ)": 0.14, "optB88-vdW": 0.14, "rev-vdW-DF2": 0.1, "ωB97M-V": 0.14}, "agreement": "The slab's 5 methods with dispersion agree on the sign, and span 0.04 eV, or 36% of r²SCAN+rVV10's value."}], "states": [{"state": "the saddle", "is": "a saddle", "energy_eV": 1.43, "lengths_Å": {"H95–H109": 1.76, "Ge106–N94": 1.95, "N94–H95": 1.03, "Ge106–H109": 2.26}, "angles_deg": {"N94–H95–H109": 122, "Ge106–H109–H95": 69, "H95–N94–Ge106": 97, "H109–Ge106–N94": 71}, "imaginary_wavenumber_per_cm": 226, "bonded_neighbours_Å": {"N94": "H95 1.03, H96 1.06, Si62 1.79, Ge106 1.95", "H95": "N94 1.03", "Ge106": "H107 1.52, H108 1.57, N94 1.95, Ge110 2.38", "H109": "none"}, "bader_charges_e": {"N94": -1.62, "H95": 0.43, "Ge106": 1.16, "H109": -0.58}, "gap_eV": {"r²SCAN+rVV10": 3.33, "HSE06-D3(BJ)": 3.92}, "dipole_e_Å": 0.01}, {"state": "the path's end", "is": "a minimum", "energy_eV": -0.15, "lengths_Å": {"H95–H109": 0.75, "Ge106–N94": 1.84, "N94–H95": 3.81, "Ge106–H109": 4.03}, "bonded_neighbours_Å": {"N94": "H96 1.02, Si62 1.72, Ge106 1.84", "H95": "H109 0.75", "Ge106": "H107 1.53, H108 1.54, N94 1.84, Ge110 2.41", "H109": "H95 0.75"}, "bader_charges_e": {"N94": -1.77, "H95": -0.04, "Ge106": 1.25, "H109": 0.03}, "gap_eV": {"r²SCAN+rVV10": 3.92, "HSE06-D3(BJ)": 4.57}, "dipole_e_Å": 0.3}, {"state": "the surface after the step", "is": "a minimum", "lengths_Å": {"Ge106–N94": 1.84}, "bonded_neighbours_Å": {"N94": "H96 1.02, Si62 1.72, Ge106 1.84", "Ge106": "H107 1.53, H108 1.54, N94 1.84, Ge110 2.41"}, "bader_charges_e": {"N94": -1.77, "Ge106": 1.25}, "gap_eV": {"r²SCAN+rVV10": 3.78, "HSE06-D3(BJ)": 4.44}, "band_edges_from_the_vacuum_eV": {"r²SCAN+rVV10": {"highest_filled": -4.8, "lowest_empty": -1.03}, "HSE06-D3(BJ)": {"highest_filled": -5.43, "lowest_empty": -0.99}}, "dipole_e_Å": 0.31}]}], "rates": {"about": "Rates are by transition-state theory, from each named method's energies on r²SCAN+rVV10's structures, with a value for each temperature. The spread is the range of the methods' logarithms. rev-vdW-DF2 and optB88-vdW are close kin, so their agreement shows little. Gases are ideal, with their translation, rigid rotation, symmetry number and spin. Calculated vibrations are r²SCAN+rVV10's harmonic ones, of the whole molecule and of the surface's light atoms that it engages. A small imaginary one counts as real, and any under 50 cm⁻¹ is raised to that. Estimated vibrations come from a rule of ours, which turns a gas's rigid motions into soft vibrations and is fitted to calculated ones, so their prefactors are only typical ones. On 919 calculated states, most of them outside that fit, it misses the free energy's thermal part by 12% on average (about 13-fold in a rate at 280 °C), and by far more with bulky ligands, so it's shifted to match a like calculated state where there is one. Every site is taken to cover 0.2 nm², to match the calculated one, to ignore its neighbours and to trap each molecule that strikes it while it's empty. Desorption follows from that by detailed balance. “At once” marks a constant over kT/h, about 10¹³ s⁻¹, where this theory fails and no spread is given. A reaction's rate is how fast an unreacted site is converted for good, if that were its only reaction. A product can fall back until its by-product leaves, or until a further step uses it up, which is assumed to take a second. Only the time that a site spends unreacted is counted, so a rate can exceed that step's. The rate includes the wait for a molecule, so it can't exceed the collisions, and methods that all reach that limit may still differ on the barrier. Tunnelling, other conformers and a weakly bound molecule's free gliding are left out, so the spread isn't the whole error. These are single steps on an ideal face, and not rates of growth.", "celsius": [150, 250, 350, 450], "gas_pressure_Pa": 10, "log10_collisions_with_a_site_per_second": [4.3, 4.3, 4.2, 4.2], "the_whole_molecule": {"vibrations": "calculated", "entropy_of_adsorption_J_per_mol_K_at_250_C_and_1_bar": -152, "desorption": {"log10_prefactor_per_second_at_250_C": 16.0, "arrhenius_activation_energy_eV_at_250_C": {"r²SCAN+rVV10": 0.39, "optB88-vdW": 0.44, "HSE06-D3(BJ)": 0.55, "ωB97M-V": 0.46}, "log10_rate_constant_per_second": {"r²SCAN+rVV10": [11.4, 12.3, 12.9, "at once"], "rev-vdW-DF2": [12.4, "at once", "at once", "at once"], "optB88-vdW": [10.7, 11.7, 12.4, 12.9], "HSE06-D3(BJ)": [9.5, 10.7, 11.6, 12.1], "ωB97M-V": [10.5, 11.6, 12.3, 12.8], "spread": [2.9, null, null, null]}}, "log10_share_of_sites_taken_if_it_did_not_react": {"r²SCAN+rVV10": [-7.1, -8.0, -8.6, -9.1], "rev-vdW-DF2": [-8.1, -8.8, -9.3, -9.6], "optB88-vdW": [-6.4, -7.5, -8.2, -8.7], "HSE06-D3(BJ)": [-5.1, -6.5, -7.3, -7.9], "ωB97M-V": [-6.2, -7.3, -8.1, -8.6], "spread": [3.0, 2.3, 2.0, 1.7]}}, "reactions": [{"equation": "N–H* + Ge₂H₆ → N–GeH₃* + GeH₄", "vibrations": "calculated", "over_its_transition_state_from_the_bound_molecule": {"log10_prefactor_per_second_at_250_C": 12.3, "arrhenius_activation_energy_eV_at_250_C": {"r²SCAN+rVV10": 1.47, "rev-vdW-DF2": 1.33, "optB88-vdW": 1.34, "HSE06-D3(BJ)": 1.41, "ωB97M-V": 1.54}, "log10_rate_constant_per_second": {"r²SCAN+rVV10": [-5.2, -1.8, 0.4, 2.1], "rev-vdW-DF2": [-3.5, -0.5, 1.6, 3.0], "optB88-vdW": [-3.7, -0.6, 1.4, 2.9], "HSE06-D3(BJ)": [-4.5, -1.3, 0.9, 2.5], "ωB97M-V": [-6.1, -2.6, -0.2, 1.6], "spread": [2.6, 2.1, 1.8, 1.4]}}, "log10_reverse_rate_constant_per_second": {"r²SCAN+rVV10": [-3.1, -0.3, 1.6, 3.0], "rev-vdW-DF2": [-2.0, 0.6, 2.4, 3.6], "optB88-vdW": [-2.5, 0.2, 2.0, 3.3], "HSE06-D3(BJ)": [-2.6, 0.1, 1.9, 3.3], "ωB97M-V": [-4.9, -1.8, 0.4, 1.9], "spread": [2.9, 2.4, 2.0, 1.7]}, "desorption_of_its_by_product": {"log10_prefactor_per_second_at_250_C": 14.5, "arrhenius_activation_energy_eV_at_250_C": {"r²SCAN+rVV10": 0.19, "optB88-vdW": 0.26, "HSE06-D3(BJ)": 0.29, "ωB97M-V": 0.26}, "log10_rate_constant_per_second": {"r²SCAN+rVV10": [12.1, 12.6, 12.9, 13.1], "rev-vdW-DF2": [12.7, "at once", "at once", "at once"], "optB88-vdW": [11.4, 12.0, 12.4, 12.6], "HSE06-D3(BJ)": [11.0, 11.6, 12.1, 12.4], "ωB97M-V": [11.3, 11.9, 12.3, 12.6], "spread": [1.7, null, null, null]}}, "log10_chance_that_a_colliding_molecule_reacts_before_it_leaves": {"r²SCAN+rVV10": [-16.5, -14.1, -12.4, -11.2], "rev-vdW-DF2": [-15.9, -13.6, -12.0, -10.8], "optB88-vdW": [-14.4, -12.4, -11.0, -9.9], "HSE06-D3(BJ)": [-14.0, -12.1, -10.7, -9.7], "ωB97M-V": [-16.6, -14.2, -12.5, -11.2], "spread": [2.6, 2.1, 1.8, 1.5]}, "log10_rate_per_site_per_second_if_it_were_the_only_reaction": {"r²SCAN+rVV10": [-12.2, -9.8, -8.2, -7.0], "rev-vdW-DF2": [-11.6, -9.3, -7.7, -6.6], "optB88-vdW": [-10.1, -8.1, -6.7, -5.7], "HSE06-D3(BJ)": [-9.7, -7.8, -6.5, -5.5], "ωB97M-V": [-12.3, -9.9, -8.2, -7.0], "spread": [2.6, 2.1, 1.7, 1.5]}}, {"equation": "Ge₂H₆ → Ge₂H₅* + H*, with the H going to the face's N, opening one of the face's Si–N bonds", "note": "By r²SCAN+rVV10 at 150 °C its product mostly falls back, so its rate rests on the assumed further step, and would be higher if that is quicker.", "vibrations": "calculated and estimated", "over_its_transition_state_from_the_bound_molecule": {"log10_prefactor_per_second_at_250_C": 12.8, "arrhenius_activation_energy_eV_at_250_C": {"r²SCAN+rVV10": 0.77, "rev-vdW-DF2": 0.64, "optB88-vdW": 0.69, "HSE06-D3(BJ)": 0.74, "ωB97M-V": 1.01}, "log10_rate_constant_per_second": {"r²SCAN+rVV10": [3.6, 5.4, 6.6, 7.5], "rev-vdW-DF2": [5.2, 6.7, 7.7, 8.4], "optB88-vdW": [4.7, 6.2, 7.3, 8.1], "HSE06-D3(BJ)": [4.0, 5.7, 6.9, 7.7], "ωB97M-V": [0.9, 3.1, 4.7, 5.8], "spread": [4.3, 3.6, 3.0, 2.6]}}, "log10_reverse_rate_constant_per_second": {"r²SCAN+rVV10": [8.5, 9.4, 10.1, 10.5], "rev-vdW-DF2": [8.9, 9.8, 10.4, 10.8], "optB88-vdW": [8.3, 9.3, 9.9, 10.4], "HSE06-D3(BJ)": [8.5, 9.4, 10.0, 10.5], "ωB97M-V": [7.2, 8.3, 9.1, 9.7], "spread": [1.7, 1.5, 1.3, 1.1]}, "log10_rate_of_first_reaching_its_product_per_site_per_second": {"r²SCAN+rVV10": [-3.4, -2.6, -2.0, -1.6], "rev-vdW-DF2": [-2.8, -2.1, -1.6, -1.3], "optB88-vdW": [-1.7, -1.2, -0.9, -0.6], "HSE06-D3(BJ)": [-1.1, -0.7, -0.5, -0.2], "ωB97M-V": [-5.4, -4.2, -3.4, -2.7], "spread": [4.3, 3.5, 2.9, 2.5]}, "log10_rate_per_site_per_second_if_it_were_the_only_reaction": {"r²SCAN+rVV10": [-11.9, -12.0, -12.1, -12.1], "rev-vdW-DF2": [-11.8, -11.9, -12.0, -12.0], "optB88-vdW": [-10.1, -10.5, -10.8, -11.0], "HSE06-D3(BJ)": [-9.6, -10.1, -10.5, -10.7], "ωB97M-V": [-12.5, -12.5, -12.5, -12.5], "spread": [2.9, 2.4, 2.0, 1.8]}}, {"equation": "N–H* + Ge₂H₆ → N–GeH₂(GeH₃)* + H₂", "vibrations": "calculated and estimated", "over_its_transition_state_from_the_bound_molecule": {"log10_prefactor_per_second_at_250_C": 12.8, "log10_rate_constant_per_second": {"r²SCAN+rVV10": [-9.3, -5.0, -2.2, -0.1], "rev-vdW-DF2": [-7.4, -3.5, -0.9, 1.0], "optB88-vdW": [-8.2, -4.2, -1.5, 0.5], "HSE06-D3(BJ)": [-8.9, -4.7, -1.9, 0.1], "ωB97M-V": [-10.7, -6.2, -3.1, -0.9], "spread": [3.3, 2.7, 2.2, 1.9]}}, "log10_rate_per_site_per_second_if_it_were_the_only_reaction": {"r²SCAN+rVV10": [-16.3, -13.0, -10.8, -9.1], "rev-vdW-DF2": [-15.5, -12.4, -10.2, -8.7], "optB88-vdW": [-14.6, -11.7, -9.6, -8.1], "HSE06-D3(BJ)": [-14.0, -11.2, -9.2, -7.8], "ωB97M-V": [-16.9, -13.5, -11.2, -9.5], "spread": [2.9, 2.3, 2.0, 1.7]}}]}, "run_times": ["placing of the adsorbate's starts, by geometry alone: 3 s on 4 vCPUs (AMD EPYC).", "relaxations with a learned potential, and not DFT, 2 runs (113 atoms): 2 to 18 s each on one shared H100.", "anneals by molecular dynamics, and relaxations with a learned potential, and not DFT, 4 runs (108 to 113 atoms): 29 to 67 s each on one shared H100.", "search for poses with the learned potential PET-MAD-S 1.6.0 and D3 (113 atoms): 1,709 s on 16 vCPUs (AMD EPYC).", "r²SCAN+rVV10 relaxation, with the learned potential PET-MAD choosing the steps, 15 runs (105 to 113 atoms): 28 to 92 s each on 16 vCPUs (AMD EPYC, Intel Xeon).", "r²SCAN+rVV10 single point, with a search for lower electronic states, 28 runs (105 to 113 atoms): 36 to 226 s each on 16 vCPUs (AMD EPYC, Intel Xeon).", "r²SCAN+rVV10 relaxation of a molecule in the DFT code, with the learned potential PET-MAD choosing the steps, 3 runs (2 to 8 atoms): 21 to 41 s each on 8 vCPUs (Intel Xeon).", "r²SCAN+rVV10 single point of a molecule in the DFT code, with a search for lower electronic states, 3 runs (2 to 8 atoms): 19 to 80 s each on 8 vCPUs (Intel Xeon).", "search for the step's paths with the learned potential PET-MAD and D3(BJ), 3 runs (113 atoms): 7,202 to 8,880 s each on 16 vCPUs (AMD EPYC).", "first guesses at the step's saddles with the learned potential PET-MAD and D3(BJ), 3 runs (113 atoms): 373 to 552 s each on 16 vCPUs (AMD EPYC, Intel Xeon).", "searches for saddles and their ends with a learned potential, and not DFT, 9 runs (113 atoms): 21 to 505 s each on one shared H100.", "turning groups about their bonds, with no energies, 3 runs: 2 to 4 s each on 4 vCPUs (AMD EPYC).", "checks of the proposed structures with the learned potential PET-MAD and D3(BJ), 3 runs (113 atoms): 188 to 284 s each on 8 vCPUs (AMD EPYC, Intel Xeon).", "r²SCAN+rVV10 search for saddles and their ends in the DFT code, with the learned potential PET-MAD choosing the steps, 3 runs (113 atoms): 716 to 1,713 s each on 32 vCPUs (AMD EPYC).", "rev-vdW-DF2 single point of a molecule in the DFT code, with a search for lower electronic states, 3 runs (2 to 8 atoms): 14 to 30 s each on 8 vCPUs (Intel Xeon).", "optB88-vdW single point of a molecule in the DFT code, with a search for lower electronic states, 3 runs (2 to 8 atoms): 19 to 24 s each on 8 vCPUs (Intel Xeon).", "HSE06-D3(BJ) single point of a molecule in the DFT code, with a search for lower electronic states, 3 runs (2 to 8 atoms): 27 to 47 s each on 8 vCPUs (Intel Xeon).", "ωB97M-V single point of a molecule in the DFT code, with a search for lower electronic states, 3 runs (2 to 8 atoms): 46 to 155 s each on 8 vCPUs (Intel Xeon).", "rev-vdW-DF2 single point, with a search for lower electronic states, 2 runs (105 to 113 atoms): 24 to 32 s each on 16 vCPUs (AMD EPYC).", "optB88-vdW single point, with a search for lower electronic states, 2 runs (105 to 113 atoms): 23 to 57 s each on 16 vCPUs (AMD EPYC, Intel Xeon).", "HSE06-D3(BJ) single point, with a search for lower electronic states (105 atoms): 13 s on one H200.", "ωB97M-V single point, with a search for lower electronic states (105 atoms): 25 s on one H200.", "rev-vdW-DF2 single points on 5 structures in the DFT code, with a search for lower electronic states, 2 runs (113 atoms): 249 to 536 s each on 16 vCPUs (Intel Xeon).", "optB88-vdW single points on 5 structures in the DFT code, with a search for lower electronic states, 2 runs (113 atoms): 132 to 165 s each on 16 vCPUs (AMD EPYC).", "HSE06-D3(BJ) single points on 5 structures in the DFT code, with a search for lower electronic states, 2 runs (113 atoms): 637 to 1,714 s each on 16 vCPUs (AMD EPYC, Intel Xeon).", "ωB97M-V single points on 5 structures in the DFT code, with a search for lower electronic states, 2 runs (113 atoms): 2,264 to 4,822 s each on 16 vCPUs (AMD EPYC, Intel Xeon).", "rev-vdW-DF2 single points on 4 structures in the DFT code, with a search for lower electronic states (113 atoms): 121 s on 16 vCPUs (AMD EPYC).", "optB88-vdW single points on 4 structures in the DFT code, with a search for lower electronic states (113 atoms): 150 s on 16 vCPUs (AMD EPYC).", "HSE06-D3(BJ) single points on 4 structures in the DFT code, with a search for lower electronic states (113 atoms): 547 s on 16 vCPUs (AMD EPYC).", "ωB97M-V single points on 4 structures in the DFT code, with a search for lower electronic states (113 atoms): 1,568 s on 16 vCPUs (AMD EPYC).", "r²SCAN+rVV10 force constants by finite differences in the DFT code, 6 runs (105 to 113 atoms): 76 to 479 s each on 16 vCPUs (AMD EPYC).", "r²SCAN+rVV10 force constants by finite differences in the DFT code, 2 runs (5 to 8 atoms): 95 to 173 s each on 8 vCPUs (AMD EPYC).", "HSE06-D3(BJ) single point, with a search for lower electronic states (113 atoms): 130 s on 16 vCPUs (AMD EPYC).", "ωB97M-V single point, with a search for lower electronic states (113 atoms): 498 s on 16 vCPUs (AMD EPYC).", "single points of a molecule or a capped cluster in HSE06-D3(BJ), ωB97M-V, r²SCAN+rVV10, in a triple-zeta basis, in the DFT code, 7 runs (8 to 27 atoms): 15 to 95 s each on 8 vCPUs (AMD EPYC, Intel Xeon).", "CCSD(T) of a molecule or a capped cluster in a triple-zeta basis, with MP2 in a quadruple-zeta one, in the DFT code (19 atoms): 119 s on 16 vCPUs (AMD EPYC).", "CCSD(T) of a molecule or a capped cluster in a triple-zeta basis, with MP2 in a quadruple-zeta one, in the DFT code (8 atoms): 32 s on 8 vCPUs (Intel Xeon).", "CCSD(T) of a molecule or a capped cluster in a triple-zeta basis, with MP2 in a quadruple-zeta one, in the DFT code, 5 runs (27 atoms): 316 to 640 s each on 32 vCPUs (AMD EPYC, Intel Xeon)."]}